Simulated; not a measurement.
{"formula": "BaAgAl2Sn", "space_group": "I4mm", "property": "electric field gradients and quadrupole couplings", "method": {"name": "r²SCAN", "program": "dft", "known_error": "In our tests on 74 crystals, 83 quadrupole couplings of various elements lay typically 10% from the measured ones, and within 25% four times in five, though small ones can be far off."}, "notes": ["The gradients are for atoms at rest. Vzz is the tensor's principal value of largest size. A coupling is the size of eQVzz/h, for the isotope's tabulated quadrupole moment Q (Stone, IAEA, INDC(NDS)-0833, 2021).", "Spin–orbit coupling is left out, which can move the gradients at and beside Sn. In our tests it moved some heavy elements' by next to nothing, and Bi's in Bi₂Se₃ by over half."], "caution": "Some of these results are doubtful; see the notes after them.", "values": {"sites": {"Ba": {"Vzz_1e21_V_per_m2": 4.25, "asymmetry": 0.0, "isotope": "137Ba", "quadrupole_coupling_size_MHz": 24.3, "highest_NQR_line_MHz": 12.1}, "Ag": {"Vzz_1e21_V_per_m2": 0.1, "asymmetry": 0.0}, "Al": {"Vzz_1e21_V_per_m2": 1.76, "asymmetry": 0.93, "Vzz_axis": "at right angles to c", "isotope": "27Al", "quadrupole_coupling_size_MHz": 6.23, "highest_NQR_line_MHz": 1.67}, "Sn": {"Vzz_1e21_V_per_m2": -3.19, "asymmetry": 0.0}}}, "structure": {"cell": {"a": 4.556, "c": 12.045}, "sites": [["Ba", "2a", 0, 0, 0], ["Ag", "2a", 0, 0, 0.3696], ["Al", "4b", 0, 0.5, 0.2585], ["Sn", "2a", 0, 0, 0.6132]], "relaxed_in": "r²SCAN", "starting_structure": "a guess, made by putting other elements into another crystal's structure, and relaxing or resizing it with learned potentials"}, "ground_state": {"method": "r²SCAN", "program": "dft", "energy_above_hull_meV_per_atom": 6, "magnetic_order": "none"}, "notes_on_the_results": {"notes": ["By Löwdin's projections, Al's p orbital along the axis of Vzz holds 0.60 electrons, and the two across it 0.77 each on average. These counts move charge from anions to cations, so they compare only between sites with like neighbours, and to about 0.03 electron. In our tests an imbalance of under 0.2 electron followed the gradient poorly.", "At Ba, Ag and Sn, a coarser mesh of k-points may change the gradient by up to a quarter, or by 0.04 × 10²¹ V/m² where it is small.", "Where the asymmetry is near 1, Vzz's sign and axis say little."]}, "run_times": {"this_property": ["r²SCAN single point with electric field gradients, 2 runs (5 atoms): 21 s (1,600 k-points) and 39 s (3,200 k-points) on 4 vCPUs (AMD EPYC).", "r²SCAN single point (5 atoms, 864 k-points): 22 s on 4 vCPUs (AMD EPYC).", "Together these used 5.5 vCPU-minutes."]}}